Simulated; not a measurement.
{"formula": "KFe(SO4)2", "space_group": "C2/m", "property": "effective masses", "method": {"name": "r²SCAN+U without spin–orbit coupling or phonons, as the bare bands' conductivity masses, averaged over each edge's carriers at 300 K", "program": "The DFT code and BoltzTraP2 26.3.1"}, "notes": ["A carrier's mass is the harmonic mean over directions.", "The distance to the next band is the least at one k-point, among the states within 0.1 eV of the edge.", "The masses are averaged over magnetic domains.", "The moments are held in their order, which a real crystal may have lost at 300 K. Another order, even of nearly the same energy, can halve or double a heavy mass.", "Values are capped at 50 mₑ. A heavier mass is only rough, and the interpolation's noise can make it far too light.", "These masses can depend strongly on the U, and with the same U two codes differed by a quarter in one of our tests. Real carriers in such a crystal may hop as small polarons, which are left out.", "The remaining notes are on the crystal's structure and ground state.", "In our tests on oxides, the gap in r²SCAN with a U missed measured ones by 0.5 eV on average, and was about as often too wide as too narrow.", "r²SCAN+U can choose the wrong magnetic order, or give one to a crystal that really has none."], "caution": "Some of these results are doubtful; see the notes after them.", "structure": {"cell": {"a": 8.153, "b": 5.19, "c": 7.867, "beta": 95.31}, "sites": [["K", "2a", 0, 0, 0], ["Fe", "2c", 0, 0, 0.5], ["S", "4i", 0.372, 0, 0.7025], ["O", "4i", 0.2398, 0, 0.5605], ["O", "4i", 0.3128, 0, 0.8702], ["O", "8j", 0.0232, 0.2676, 0.317]], "relaxed_in": "r²SCAN+U (U = 2.5 eV on Fe)", "starting_structure": "a measured one from the Crystallography Open Database"}, "values": {"electron_mass_mₑ": 36, "electron_masses_by_direction_mₑ": {"along a": 17, "along b": 42, "normal to the ab plane": "over 50"}, "electron_density_of_states_mass_mₑ": 26, "effective_density_of_conduction_states_at_300_K_per_cm3": 3.2e+21, "distance_to_the_next_conduction_band_of_its_spin_eV": 0.04, "hole_mass_mₑ": 5.9, "hole_masses_by_direction_mₑ": {"at 25° from a": 4.3, "along b": 4.8, "at 25° from the normal to the ab plane": 14}, "hole_density_of_states_mass_mₑ": 6.5, "effective_density_of_valence_states_at_300_K_per_cm3": 4.2e+20, "distance_to_the_next_valence_band_of_its_spin_eV": 0.09}, "ground_state": {"method": "r²SCAN+U", "program": "dft", "energy_above_hull_meV_per_atom": 0, "magnetic_order": "antiferromagnetic"}, "notes_on_the_results": {"notes": ["Electrons: 17.2 mₑ along a, 41.8 along b and 1000 normal to the ab plane, with a harmonic mean of 36.2. Their density-of-states mass, with all bands and valleys, is 25.5 mₑ. At the edge's own wavevector, the next band of its spin lies 0.06 eV higher. Among the states within 0.1 eV of the edge, that vertical distance falls to about 0.04 eV.", "The magnetic cell is twice as large as the crystal's primitive cell. That folds the bands, so the next band can be the same one, brought from another wavevector."], "on_the_method": {"known_error": "We have no test on magnets or on bands as narrow as its electrons' and holes', whose masses depend strongly on the functional and the U, and whose real carriers often hop as small polarons."}}, "run_times": {"this_property": ["r²SCAN+U single point with band energies, 5 runs (24 atoms, 128 k-points, spin-polarised): from 28 s (bands at 40 k-points) to 95 s (bands at 320 k-points) on 16 vCPUs (AMD EPYC), summing to 5.4 min.", "BoltzTraP2, band interpolation and Boltzmann transport (24 atoms, 18 bands, 388 irreducible k-points): 10 s on 4 vCPUs (AMD EPYC).", "Together these used 87 vCPU-minutes."]}}